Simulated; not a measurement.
{"formula": "Sc6ZrS8", "space_group": "Fm-3m", "property": "electric field gradients and quadrupole couplings", "method": {"name": "r²SCAN", "program": "dft", "known_error": "In our tests on 74 crystals, 83 quadrupole couplings of various elements lay typically 10% from the measured ones, and within 25% four times in five, though small ones can be far off."}, "notes": ["The gradients are for atoms at rest. Vzz is the tensor's principal value of largest size. A coupling is the size of eQVzz/h, for the isotope's tabulated quadrupole moment Q (Stone, IAEA, INDC(NDS)-0833, 2021). A site's number counts its element's sites in the structure's order."], "caution": "Some of these results are doubtful; see the notes after them.", "values": {"sites": {"Sc": {"Vzz_1e21_V_per_m2": -0.71, "asymmetry": 0.4, "Vzz_axis": "along ⟨110⟩", "isotope": "45Sc", "quadrupole_coupling_size_MHz": 3.8, "highest_NQR_line_MHz": 0.801}, "Zr": {"Vzz_1e21_V_per_m2": 0.0}, "S1": {"Vzz_1e21_V_per_m2": 0.0}, "S2": {"Vzz_1e21_V_per_m2": -1.09, "asymmetry": 0.0, "isotope": "33S", "quadrupole_coupling_size_MHz": 1.82, "highest_NQR_line_MHz": 0.912}}}, "structure": {"cell": {"a": 10.374}, "sites": [["Sc", "24d", 0, 0.25, 0.25], ["Zr", "4a", 0, 0, 0], ["S", "8c", 0.25, 0.25, 0.25], ["S", "24e", 0.2533, 0, 0]], "relaxed_in": "r²SCAN", "starting_structure": "a calculated one from the Alexandria database"}, "ground_state": {"method": "r²SCAN", "program": "dft", "energy_above_hull_meV_per_atom": 38, "magnetic_order": "none"}, "notes_on_the_results": {"notes": ["At S2, a coarser mesh of k-points may change the gradient by up to a quarter, or by 0.04 × 10²¹ V/m² where it is small."]}, "run_times": {"this_property": ["r²SCAN single point with electric field gradients, 2 runs (15 atoms): 13 s (7×7×7 k-mesh) and 18 s (9×9×9 k-mesh) on 4 vCPUs (AMD EPYC)."]}}